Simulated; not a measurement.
{"formula": "TcCl4", "space_group": "Pbca", "property": "altermagnetism and spin splitting", "method": {"name": "r²SCAN+rVV10", "program": "dft", "known_error": "Its classing of a given order agreed with a second analysis for all 137 antiferromagnets in our tests, so it is as sure as the calculated order and structure."}, "notes": ["These values belong to the calculated collinear order, which may well not be the real one, and another order would have others.", "In the calculated order, spins are opposed in half of the Tc–Tc pairs at 3.62 Å. The real crystal's pattern can be another.", "The remaining notes are on the crystal's structure and ground state.", "Without a U, the gap in r²SCAN+rVV10 of a compound with moments on an open d shell can be several times too narrow.", "r²SCAN+rVV10 can choose the wrong magnetic order, or give one to a crystal that really has none."], "structure": {"cell": {"a": 6.022, "b": 11.542, "c": 13.978}, "sites": [["Tc", "8c", 0.0962, 0.1284, 0.1782], ["Cl", "8c", 0.0544, 0.7482, 0.4303], ["Cl", "8c", 0.0778, 0.7444, 0.1917], ["Cl", "8c", 0.2294, 0.5122, 0.3084], ["Cl", "8c", 0.2468, 0.0088, 0.0695]], "relaxed_in": "r²SCAN+rVV10", "starting_structure": "a measured one from the Crystallography Open Database"}, "values": {"is_altermagnet": false, "largest_spin_moment_within_a_sphere_μB": 1.85, "best_other_order_less_best_altermagnet_meV_per_magnetic_atom": -1.0}, "ground_state": {"method": "r²SCAN+rVV10", "program": "dft", "energy_above_hull_meV_per_atom": 0, "magnetic_order": "antiferromagnetic"}, "notes_on_the_results": {"notes": ["It isn't an altermagnet, since a translation takes one spin's atoms to the other's, which makes the two spins' bands the same at every k-point. Of the orders that were searched, the best altermagnet lies 1 meV per Tc higher. That compares the best order of each sort on the structure and k-points of the search's rougher runs, and so leaves out what each gains by relaxing."]}}